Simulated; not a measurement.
{"title": "H• breaking the last Si–Ge back bond of (*Ge)SiH₃, from the Si side, on Ge(111), with one H on each top Ge atom", "sort": "a radical's attack on the last back bond", "process": "chemical etching, by neutral molecules or atoms in a vacuum, with no ions, light or solvent", "equation": "(*Ge)SiH₃ + H(g) → *Ge• + SiH₄(g)", "notation": "A star marks an atom that is bound to the rest of the solid, a dot a dangling bond, and (g) one molecule or atom in the gas.", "surface": "Ge(111), with one H on each top Ge atom. In place of one H, a further Si atom with H, H and H was bound to the surface.", "molecules": ["H, hydrogen atom"], "series": [{"series": "A radical breaks one of a surface atom's bonds (the etchant: H; the surface: Ge(111), with one H on each top Ge atom; the site: 1; the bond: to *Ge (a back bond); the atom's bonds to the solid: 1; the atom that the radical attacks: the reacting one; the added atom: Si)", "what_changes": "the atom's end groups", "here": "H₃"}], "method": {"slab": "The slab was cut from the bulk crystal, with 3 bilayers and an H-capped back. The lowest bilayer and its H are held. For this record DFT relaxed all but the 27 held atoms of the slab's 75 (Ge₅₄SiH₂₀), in a periodic cell of 12.00 by 12.00 Å at 120° (1.25 nm²) that is 27.5 Å high.", "dft": "Plane-wave PAW DFT, with a cutoff of 510 eV (around which the plane waves fade out), a 2×2 mesh of k-points shifted from Γ by 0.5 and 0.5 of a step, Gaussian smearing of 0.01 eV and a dipole correction. Each gas is one molecule in a box, at the same cutoff. Structures were converged on r²SCAN+rVV10's own forces, to 0.03 eV/Å unless a doubt says otherwise, by our optimiser, in which a learned potential only chooses the next point. Each energy is then a single point with a search for lower electronic states, magnetic ones included. The values in HSE06-D3(BJ), rev-vdW-DF2 and RPBE are such single points on r²SCAN+rVV10's structures, and not those methods' own minima or saddles. RPBE has no dispersion term, so can put a state that dispersion binds, as it does a large adsorbed molecule, far too high.", "search": "Paths were searched with the potential PET-MAD (PET-MAD-S 1.6, learned from r²SCAN without spin), with D3(BJ) added. From 1 choice of reacting atoms it relaxed 80 poses with the bonds half made, tried to climb from 5 of them to saddles, and drove the bonds from 10 other starts, and found 10 paths, repeats included. One of the lowest paths was then tried in DFT. A lower path, or another reaction altogether, may exist. Any barrier between the gas and the path's start wasn't searched for in DFT. Beside those counts, a second search from 26 new starts, with another learned potential, offered DFT one further path. Paths that begin after some other reaction were refused. The lowest product was also sought by a second search, from new starts.", "clusters": "A value “on a cluster” is the slab's in HSE06-D3(BJ), plus the named method's less HSE06-D3(BJ)'s on H13Ge4Si, which is cut from each structure around the reacting atoms, with H on its 9 cut bonds. A gas is its own cluster. Those runs are the DFT code's, all-electron and scalar-relativistic, with the functionals in x2c-TZVPPall with added diffuse functions, and with no counterpoise correction. CCSD(T) is on restricted Hartree–Fock orbitals, with a frozen core and frozen natural orbitals, in x2c-TZVPPall, and MP2 adds the step to x2c-QZVPPall with diffuse functions, without extrapolating. Whatever the cluster leaves out, such as most of a molecule's binding by dispersion, stays the hybrid's. As a test of the cut, the change from r²SCAN+rVV10 to HSE06-D3(BJ) in the reaction energy differs by 0.07 eV between cluster and slab, or 6% of that value.", "zero_point_terms": "They are harmonic, from the vibrations of 9 atoms at and around the reacting bonds, with all the others held.", "warnings": "The optimiser's points go through the program's interface for dynamics, which can warn of a trajectory's energy whenever the search jumps to an unrelated structure. A real change of electronic state at a given structure shows against its single point, and is then listed as a doubt."}, "known_errors": ["For five abstractions of H from silanes and germane by H or Br atoms in the gas, whose measured activation energies are 0.03 to 0.22 eV, r²SCAN+rVV10 and HSE06-D3(BJ) gave no barrier, and CCSD(T) on r²SCAN+rVV10's paths was 67% too low, so all missed our mark. The highest step of one atom's removal didn't predict the measured activation energies of eight whole etches of Si and SiO₂, and missed our mark. Three of those, all by halogens or their atoms, had a stage for which no path to a stable product was found, and the other five were off by 0.8 eV on average (about 80%).", "In a random 44 steps with a whole barrier, a harder search from another seed moved that by a mean 0.04 eV (3%), and lowered no highest saddle by over 0.05 eV, but in two it found only a barrier 0.3 or 0.5 eV (5 or 48%) higher. Of eight with a partial or stray path, it lowered one by 1.05 eV (75% of those barriers' mean). Of 11 with no barrier, it gave a saddle in one. ", "Energies are electronic ones, extrapolated to no smearing, with no zero-point, thermal or entropy terms and no spin–orbit coupling. They hold for this slab and coverage, and the slab's size wasn't varied for this case."], "doubts": ["Semilocal DFT spreads an unpaired electron too widely, which usually lowers a radical's barriers, and can remove them."], "reacting_bonds": {"mechanism_searched": "The radical binds to the reacting Si atom, and the bond parts. An attack on the bond's other atom is another step.", "site_and_mechanism": "directly", "bonds_to_form": ["Si72–H76"], "bonds_to_break": ["Si72–Ge46"]}, "outcome": "No barrier was found along this path. DFT followed it downhill to the reacted state. It starts 0.04 eV below the reactants apart, with the gas's nearest atom 3.0 Å from one of the surface's. The step's largest rise is from the path's end to the products apart.", "values": [{"quantity": "barrier from the path's start to its end", "definition": "No saddle was found, in r²SCAN+rVV10. The other methods didn't test that.", "eV": {"r²SCAN+rVV10": 0.0}}, {"quantity": "largest rise", "definition": "Each method's own largest rise from one state to a later one, between the reactants and the products, among the states that it calculated. In r²SCAN+rVV10 it's from the path's end to the products apart.", "eV": {"r²SCAN+rVV10": 0.17, "CCSD(T) on a cluster": 0.22, "HSE06-D3(BJ)": 0.28, "rev-vdW-DF2": 0.18, "RPBE": 0.0, "ωB97M-V on a cluster": 0.23}, "agreement": "The slab's 3 methods with dispersion span 0.11 eV, or 65% of r²SCAN+rVV10's value.", "zero_point_term_to_add_eV": {"r²SCAN+rVV10": -0.02}}, {"quantity": "reaction energy", "definition": "The energy of the products apart less that of the reactants apart. It's negative where the step releases energy. The surface after was relaxed from this path's end, and may not be in its lowest form.", "eV": {"r²SCAN+rVV10": -1.19, "CCSD(T) on a cluster": -1.09, "HSE06-D3(BJ)": -0.97, "rev-vdW-DF2": -1.34, "RPBE": -1.53, "ωB97M-V on a cluster": -1.15}, "agreement": "The slab's 3 methods with dispersion agree on the sign, and span 0.37 eV, or 31% of r²SCAN+rVV10's value. RPBE, without dispersion, has the same sign as r²SCAN+rVV10.", "zero_point_term_to_add_eV": {"r²SCAN+rVV10": 0.17}}, {"quantity": "reaction energy before anything leaves", "definition": "The energy of the path's end less that of the reactants apart.", "eV": {"r²SCAN+rVV10": -1.36, "CCSD(T) on a cluster": -1.31, "HSE06-D3(BJ)": -1.25, "rev-vdW-DF2": -1.52, "RPBE": -1.45, "ωB97M-V on a cluster": -1.38}, "agreement": "The slab's 3 methods with dispersion agree on the sign, and span 0.27 eV, or 20% of r²SCAN+rVV10's value. RPBE, without dispersion, has the same sign as r²SCAN+rVV10.", "zero_point_term_to_add_eV": {"r²SCAN+rVV10": 0.19}}, {"quantity": "desorption energy of what leaves", "definition": "The energy of the products apart less that of the path's end. It includes the surface's relaxation afterwards, and no barrier to it was searched for.", "eV": {"r²SCAN+rVV10": 0.17, "CCSD(T) on a cluster": 0.22, "HSE06-D3(BJ)": 0.28, "rev-vdW-DF2": 0.18, "RPBE": -0.08, "ωB97M-V on a cluster": 0.23}, "agreement": "The slab's 3 methods with dispersion agree on the sign, and span 0.11 eV, or 65% of r²SCAN+rVV10's value. RPBE, without dispersion, has the opposite sign to r²SCAN+rVV10.", "zero_point_term_to_add_eV": {"r²SCAN+rVV10": -0.02}}], "notes": ["A separate search over sites and conformers found no product of this equation alone that lies more than 0.05 eV below this path's."], "states": {"about": "All of these are r²SCAN+rVV10's, unless a key names another method. An atom's number is its place in the cell, and a bonded neighbour is any atom within about 1.3 times the sum of the covalent radii, which at a saddle can be a mere contact. Energies count from the surface before the step, with any arriving gas far away. Stiff vibrations are the harmonic ones above 1300 cm⁻¹, of the atoms around the reacting bonds alone. Bader's charges are left out where their basins were doubtful, and on a slab with covalent bonds between like atoms, where their signs can mislead. Löwdin's are on another scale, and are too positive by the electrons that their orbitals miss, as their mean shows. Atoms' moments are Hirshfeld's. A slab's gap and edges are those of the whole thin slab at its k-points, surface states and underside included, so they aren't the material's own. Those points omit Γ, so they can overstate even the slab's gap, and serve only to compare states. Where a molecule has no bound empty level, its LUMO is a state of its box. The dipole is the whole cell's, and is positive where its positive end is on top.", "in_order": [{"state": "the surface before the step", "is": "a minimum", "lengths_Å": {"Si72–Ge46": 2.38}, "stiff_vibrations_per_cm": [2205, 2215, 2215], "bonded_neighbours_Å": {"Ge46": "Si72 2.38, Ge40 2.44, Ge39 2.44, Ge37 2.45", "Si72": "H73 1.49, H74 1.49, H75 1.49, Ge46 2.38"}, "loewdin_charges_e": {"Ge46": -0.02, "Si72": 0.42, "mean of all atoms": 0.03}, "gap_eV": {"r²SCAN+rVV10": 1.48, "HSE06-D3(BJ)": 1.82}, "band_edges_from_the_vacuum_eV": {"r²SCAN+rVV10": {"highest_filled": -4.67, "lowest_empty": -3.19}, "HSE06-D3(BJ)": {"highest_filled": -4.84, "lowest_empty": -3.02}}, "dipole_e_Å": 0.02}, {"state": "the arriving gas", "is": "an atom of H", "bonded_neighbours_Å": {"H76": "none"}, "loewdin_charges_e": {"H76": 0.0, "mean of all atoms": 0.0}, "moments_muB": {"molecule": 1.0, "H76": 1.0}}, {"state": "the path's start", "is": "no minimum, but the point from which DFT's free relaxation began, as the potential's search placed it", "energy_eV": -0.04, "lengths_Å": {"Si72–H76": 3.2, "Si72–Ge46": 2.39}}, {"state": "the path's end", "is": "a minimum", "energy_eV": -1.36, "lengths_Å": {"Si72–H76": 1.49, "Si72–Ge46": 3.51}, "stiff_vibrations_per_cm": [2210, 2225, 2227, 2228], "bonded_neighbours_Å": {"Ge46": "Ge39 2.43, Ge40 2.43, Ge37 2.44", "Si72": "H74 1.48, H75 1.48, H73 1.48, H76 1.49", "H76": "Si72 1.49"}, "loewdin_charges_e": {"Ge46": 0.02, "Si72": 0.53, "H76": -0.07, "mean of all atoms": 0.03}, "moments_muB": {"cell": 1.0, "Ge46": 0.48}, "gap_eV": {"r²SCAN+rVV10": 0.62, "HSE06-D3(BJ)": 0.95}, "dipole_e_Å": -0.01}, {"state": "the surface after the step", "is": "a minimum", "bonded_neighbours_Å": {"Ge46": "Ge40 2.44, Ge39 2.44, Ge37 2.44"}, "loewdin_charges_e": {"Ge46": 0.02, "mean of all atoms": 0.03}, "moments_muB": {"cell": 1.0, "Ge46": 0.55}, "gap_eV": {"r²SCAN+rVV10": 0.59, "HSE06-D3(BJ)": 0.93}, "band_edges_from_the_vacuum_eV": {"r²SCAN+rVV10": {"highest_filled": -4.7, "lowest_empty": -4.11}, "HSE06-D3(BJ)": {"highest_filled": -4.86, "lowest_empty": -3.93}}, "dipole_e_Å": -0.01}, {"state": "the leaving gas", "is": "a molecule of SiH₄", "lengths_Å": {"Si72–H76": 1.48}, "stiff_vibrations_per_cm": [2237, 2242, 2242, 2242], "bonded_neighbours_Å": {"Si72": "H73 1.48, H76 1.48, H74 1.48, H75 1.48", "H76": "Si72 1.48"}, "loewdin_charges_e": {"Si72": 0.56, "H76": -0.08, "mean of all atoms": 0.05}, "homo_lumo_gap_eV": {"r²SCAN+rVV10": 8.8, "HSE06-D3(BJ)": 8.98}}]}, "structures": {"about": "Positions in Å of the reacting groups and the atoms that hold them, with the vacuum along +z. The minima and saddles are r²SCAN+rVV10's. The slab is periodic in its plane, so two bonded atoms may be printed a cell apart.", "the path's start": "Ge37 2.01 8.07 14.05; Ge39 4.00 4.61 14.05; Ge40 5.99 8.07 14.05; Ge46 4.00 6.92 14.87; Si72 4.01 6.91 17.25; H73 5.20 6.17 17.75; H74 4.06 8.31 17.75; H75 2.78 6.25 17.76; H76 3.99 7.01 20.45", "the path's end": "Ge37 2.01 8.08 14.06; Ge39 4.00 4.62 14.06; Ge40 6.00 8.08 14.06; Ge46 4.01 6.92 14.84; Si72 4.01 6.88 18.35; H73 5.22 6.17 17.85; H74 4.03 8.29 17.89; H75 2.79 6.20 17.85; H76 4.01 6.85 19.83"}, "run_times": ["relaxations with the learned potential PET-MAD and D3(BJ) (75 atoms): 27 s on 8 vCPUs (AMD EPYC).", "r²SCAN+rVV10 relaxation, with the learned potential PET-MAD choosing the steps, 7 runs (71 to 76 atoms): 59 to 1,046 s each on 16 vCPUs (AMD EPYC, Intel Xeon).", "r²SCAN+rVV10 single point, with a search for lower electronic states, 9 runs (71 to 76 atoms): 83 to 552 s each on 16 vCPUs (AMD EPYC, AMD EPYC 9755, Intel Xeon).", "search for the step's paths with the learned potential PET-MAD and D3(BJ) (76 atoms): 506 s on 16 vCPUs (AMD EPYC).", "starts for a second search with the learned potential PET-MAD and D3(BJ) (76 atoms): 114 s on 8 vCPUs (AMD EPYC).", "searches for saddles and their ends with a learned potential, and not DFT (76 atoms): 13 s on one shared H100.", "single points on a second search's paths with the learned potential PET-MAD and D3(BJ) (76 atoms): 43 s on 4 vCPUs (AMD EPYC).", "r²SCAN+rVV10 relaxation of a molecule in the DFT code, with the learned potential PET-MAD choosing the steps, 3 runs (1 to 5 atoms): 14 to 36 s each on 8 vCPUs (AMD EPYC).", "r²SCAN+rVV10 single point of a molecule in the DFT code, with a search for lower electronic states, 3 runs (1 to 5 atoms): 16 to 39 s each on 8 vCPUs (AMD EPYC, AMD EPYC 9755).", "r²SCAN+rVV10 search for saddles and their ends in the DFT code, with the learned potential PET-MAD choosing the steps (76 atoms): 3,006 s on 16 vCPUs (Intel Xeon).", "search for the lowest product with the learned potential PET-MAD and D3(BJ) (76 atoms): 81 s on 16 vCPUs (AMD EPYC).", "first guesses at the step's saddles with the learned potential PET-MAD and D3(BJ) (76 atoms): 108 s on 16 vCPUs (AMD EPYC).", "relaxations with a learned potential, and not DFT (71 atoms): 2 s on one shared H100.", "checks of the proposed structures with the learned potential PET-MAD and D3(BJ) (76 atoms): 25 s on 8 vCPUs (AMD EPYC).", "rev-vdW-DF2 single point of a molecule in the DFT code, with a search for lower electronic states, 2 runs (1 to 5 atoms): 11 to 13 s each on 8 vCPUs (AMD EPYC).", "RPBE single point of a molecule in the DFT code, with a search for lower electronic states, 2 runs (1 to 5 atoms): 8 s each on 8 vCPUs (AMD EPYC).", "HSE06-D3(BJ) single point of a molecule in the DFT code, with a search for lower electronic states, 2 runs (1 to 5 atoms): 8 to 15 s each on 8 vCPUs (AMD EPYC).", "rev-vdW-DF2 single point, with a search for lower electronic states (75 atoms): 141 s on 16 vCPUs (Intel Xeon).", "RPBE single point, with a search for lower electronic states (75 atoms): 81 s on 16 vCPUs (AMD EPYC).", "HSE06-D3(BJ) single point, with a search for lower electronic states (75 atoms): 22 s on one H100.", "rev-vdW-DF2 single points on 2 structures in the DFT code, with a search for lower electronic states (76 atoms): 403 s on 16 vCPUs (Intel Xeon).", "RPBE single points on 2 structures in the DFT code, with a search for lower electronic states (76 atoms): 472 s on 16 vCPUs (Intel Xeon).", "HSE06-D3(BJ) single points on 2 structures in the DFT code, with a search for lower electronic states (76 atoms): 41 s on one H100.", "r²SCAN+rVV10 force constants by finite differences in the DFT code, 3 runs (71 to 76 atoms): 544 to 1,245 s each on 16 vCPUs (AMD EPYC).", "r²SCAN+rVV10 force constants by finite differences in the DFT code, 2 runs (1 to 5 atoms): 29 to 60 s each on 8 vCPUs (AMD EPYC).", "single points of a molecule or a capped cluster in HSE06-D3(BJ), ωB97M-V, r²SCAN+rVV10, in a triple-zeta basis, in the DFT code, 5 runs (1 to 18 atoms): 4 to 30 s each on 8 vCPUs (AMD EPYC).", "CCSD(T) of a molecule or a capped cluster in a triple-zeta basis, with MP2 in a quadruple-zeta one, in the DFT code, 3 runs (13 to 18 atoms): 74 to 993 s each on 16 vCPUs (AMD EPYC, Intel Xeon).", "CCSD(T) of a molecule or a capped cluster in a triple-zeta basis, with MP2 in a quadruple-zeta one, in the DFT code, 2 runs (1 to 5 atoms): 3 to 5 s each on 8 vCPUs (AMD EPYC)."]}